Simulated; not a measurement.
{"formula": "V3Mn2Ga2", "space_group": "R-3m", "property": "orbital make-up of the electronic states", "method": {"name": "r²SCAN, with Löwdin's projections of the states", "program": "our DFT code", "known_error": "In our tests on 61 crystals, our DFT code and VASP agreed within 0.05 eV on a centre and 1 point on a share nine times in ten, but another choice of orbitals often changes a share by 10 to 60% of itself, and typically moves a centre by 0.1 eV, or by 0.3 for an early metal's d and 0.7 for a metal's p."}, "notes": ["Our DFT code projects the states on free atoms' orbitals, made orthogonal by Löwdin's method, and our own script averages over energy, so counts and shares are approximate.", "A shell's centre is the mean energy of the middle 80% of its filled states, over all its element's atoms, and its marks are the means around their 10% and 90% points. Its count includes its share of the bonds, so a formally empty shell has one too.", "Energies are from the Fermi level, and states are counted down to −12 eV, or −17 for V 3d, Ga 4s and Ga 4p. A shell may have gaps between its marks, so its centre is a mean and needn't be a level. Weight in a distant band can pull a mark far out, and the centre too.", "Densities of states are of both spins, and are converged to about 5%, except beside narrow peaks and in dips. Those at the Fermi level are averaged over about 0.1 eV, so beside a steep edge they take in its tail.", "The rest of the states lies in shells that aren't named, such as most elements' outer s, or in no orbital, as between the atoms. Most metals' empty p shells aren't projected on, so their neighbours' counts and shares take in part of that weight.", "The remaining notes are on the crystal's structure and ground state.", "r²SCAN can give a metal moments that are too large, or that the real one lacks, and can choose the wrong order.", "r²SCAN's large moments on V made several metals' volumes over 5% too large in our tests."], "values": {"filled_shells": {"V 3d": {"electrons_per_atom": 4.0, "centre_eV": -1.64, "lower_mark_eV": -3.8, "upper_mark_eV": -0.5}, "Mn 3d": {"electrons_per_atom": 5.8, "centre_eV": -2.58, "lower_mark_eV": -4.0, "upper_mark_eV": -1.0}, "Ga 4s": {"electrons_per_atom": 1.2, "centre_eV": -7.52, "lower_mark_eV": -9.2, "upper_mark_eV": -3.6}, "Ga 4p": {"electrons_per_atom": 2.7, "centre_eV": -3.41, "lower_mark_eV": -6.2, "upper_mark_eV": -1.3}}, "states_at_the_fermi_level_per_eV_per_atom": 0.19, "mean_states_per_eV_per_atom_in_ranges_from_the_fermi_level": {"−1.5 to 0 eV": 0.89, "−0.3 to 0 eV": 0.44, "0 to 0.3 eV": 0.35, "0 to 1.5 eV": 0.64}, "shares_at_the_fermi_level_percent": {"V 3d": 58, "Mn 3d": 25, "Ga 4p": 6, "Ga 4s": 1, "the rest": 11}, "states_at_the_fermi_level_per_eV_per_atom_of_its_element": {"V 3d": 0.26, "Mn 3d": 0.17, "Ga 4s": 0.006, "Ga 4p": 0.041}}, "structure": {"cell": {"a": 4.249, "c": 18.186}, "sites": [["V", "3a", 0, 0, 0], ["V", "6c", 0, 0, 0.1476], ["Mn", "6c", 0, 0, 0.2846], ["Ga", "6c", 0, 0, 0.4266]], "relaxed_in": "r²SCAN", "starting_structure": "a calculated one from the Alexandria database"}, "ground_state": {"method": "r²SCAN", "program": "our DFT code", "energy_above_hull_meV_per_atom": 32, "magnetic_order": "antiferromagnetic"}, "notes_on_the_results": {"notes": ["Within 1.5 eV of the Fermi level the density of states, per eV and atom and averaged over about 0.1 eV, is highest (1.31) at −1.15 eV. Within 1.5 eV of the Fermi level it is lowest (0.19) at the Fermi level."]}, "run_times": {"this_property": ["Our DFT code, r²SCAN single point with density of states (14 atoms, 10×10×10 k-mesh, 18×18×18 k-mesh for the density of states, spin-polarised): 2.2 min on 16 vCPUs (Intel Xeon)."]}}